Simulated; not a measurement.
{"compound": "Ba(diglyme)2(C2H12B2N)2", "formula": "C16H52B4BaN2O6", "g_per_mol": 549.2, "ligands_with_charges_guessed_from_their_bond_lengths": {"diglyme": "COCCOCCOC, bound by 3 O", "C2H12B2N": "[BH3-][N+]([BH3-])(C)C, bound 1 by 1 B and 3 H, 1 by 2 B and 4 H"}, "crystal": "The start is a measured structure (at 193 K, Scott R. Daly et al., 2012, doi:10.1021/ic2016879; COD 4329405). As it's used here, it's in P2_1/c and is made of molecules, with 4 C16H52B4BaN2O6 in a primitive cell.", "method": "Plane-wave PAW DFT in VASP 6.6.1, at 520 eV, without spin–orbit coupling. rev-vdW-DF2 relaxed the crystal, with its cell and in its starting symmetry unless a mode at Γ proved clearly unstable, and the free molecule. r²SCAN-D4, r²SCAN+rVV10 and, in all but the dearest crystals, PBE0-D4 are single points on those structures. The compound is taken to stay this crystal and to evaporate whole: melting, other crystal forms, the loss of a ligand and decomposition weren't calculated, so a value doesn't show that it can be sublimed. Each molecule is in a cube that keeps it over 9 Å from its images, with a dipole correction. The crystal's k-mesh is 2×1×1 for its energies, in a primitive cell of 9.0×17.0×18.2 Å, and repeats over at least 10.5 Å for its relaxation. PBE0's exact exchange is cut off at 7 Å in both phases. No larger or smaller molecule was tried in the vapour. Its vibrations weren't calculated, so it has no vapour pressure, and the crystal's stability is untested.", "known_errors": ["In a check against measurements, rev-vdW-DF2 met our marks for enthalpies and temperatures, but missed our mark for changes between like compounds. They're mostly halides, carbonyls, cyclopentadienyls and β-diketonates, with no amide or alkoxide. Some vibrations, single points and gases' shapes were redone after its first scores.", "On 69 measured crystals the enthalpy's mean error was 13% in rev-vdW-DF2, 13% in r²SCAN-D4, 19% in r²SCAN+rVV10 and 11% in PBE0-D4, with biases of +8%, +3%, +17% and +3%. Part of that is the measurements', as two of one compound differ by 13% on average, in the 39 that have several. In rev-vdW-DF2 the change between 92 like pairs was off by 14 kJ/mol (81% of its mean size), with the right sign in 40 of the 53 changes of 10 kJ/mol or more.", "On 29, the kelvins at which a measured pressure is reached were off by 8%, 12%, 8% and 12%, in that order of methods, and the pressures by a mean 1.0, 1.6, 1.0 and 1.7 powers of ten. For the 16 metal-organics, hypothetical packings included, log10 of the calculated pressure over the measured one averaged +1.2, +1.9, +0.1 and +2.4, and 9 M(acac)3's entropies of sublimation were 12 to 20% too high, which r²SCAN+rVV10's high enthalpies offset.", "Hypothetical packings were off by 24% in 25 enthalpies and 15% in 6 temperatures, in rev-vdW-DF2. The worst temperature, ZrBr4's, was off by -44%.", "A second DFT program, our DFT code, repeated 44 early crystals' static energies on the same structures. It differed by a mean 1.5% in r²SCAN+rVV10, but was always lower in rev-vdW-DF2: by 4 to 7% for compounds with carbon, and by up to 18% for halides.", "In small crystals, 680 eV (six tested) or finer grids (five) moved the static energies by 0.6% at most. Another 3 Å on the least vacuum and the mesh's least repeat (eleven) moved them by up to 0.3%, or 2% in SbI3. A larger cell for the vibrations moved six crystals' entropies by up to 1.6%, and their lowest optical modes by up to 7%, but in 39 whose first cell had forces of over 0.04 eV/Å it moved the entropy by up to 6%, and in 17 of those a low mode by 10 to 58%. ", "For a random 30 early molecules of over 35 atoms, a longer search of the gas's shapes, from another seed, gained at most 0.6 kJ/mol (0.3% of the static energy). "], "spin": {"net_unpaired_electrons": "0", "about": "No other spin of the crystal's own molecule was calculated."}, "sublimation": [{"change": "Ba(diglyme)2(C2H12B2N)2, crystal → Ba(diglyme)2(C2H12B2N)2, gas", "static_energy_kJ_per_mol": {"rev-vdW-DF2": 187.8, "r²SCAN-D4": 160.5, "r²SCAN+rVV10": 187.6, "PBE0-D4": 149.8, "range": "38.0 kJ/mol, 22% of their mean size"}, "enthalpy_at_298_K_kJ_per_mol_guessed_as_2RT_less": {"rev-vdW-DF2": 182.8, "r²SCAN-D4": 155.5, "r²SCAN+rVV10": 182.6, "PBE0-D4": 144.8, "range": "38.0 kJ/mol, 23% of their mean size"}}], "parts_of_the_first_static_energy_kJ_per_mol": {"parting_the_rigid_molecules_in_rev-vdW-DF2": 213.2, "their_relaxing_in_the_gas_in_rev-vdW-DF2": -25.4, "the_D4_term_of_r²SCAN-D4": 92.5, "the_D4_term_of_PBE0-D4": 141.7}, "in_rev-vdW-DF2": {"mean_bonds_Å": {"measured": {"Ba–O": 2.904, "Ba–B": 3.199}, "relaxed_crystal": {"Ba–O": 2.911, "Ba–B": 3.169}, "gas": {"Ba–O": 2.973, "Ba–B": 3.313}}, "crystal": {"density_g_per_cm3": 1.316, "short_contacts_between_molecules_Å": {"B···H": 2.69, "H···H": 2.05, "C···H": 2.74}, "space_group": "P2_1/c", "hall_symbol": "-P 2ybc", "cell_Å_and_degrees": [8.992, 16.977, 18.155, 90.0, 90.102, 90.0], "fractional_sites": "Ba 0.2978 0.9925 0.7676; O 0.0256 0.9703 0.8574; O 0.5249 0.8681 0.7810; O 0.5305 0.9984 0.6573; O 0.0437 0.0827 0.7313; O 0.2556 0.8516 0.8494; O 0.3061 0.1195 0.6543; N 0.0780 0.8450 0.5840; N 0.4711 0.1380 0.9068; C 0.9496 0.0356 0.8911; C 0.6807 0.8851 0.7834; C 0.5405 0.9355 0.6046; C 0.9084 0.0501 0.7017; C 0.0436 0.9074 0.9093; C 0.4916 0.7962 0.8190; C 0.5478 0.0747 0.6235; C 0.0753 0.1596 0.7030; C 0.1043 0.8363 0.8706; C 0.3258 0.7832 0.8181; C 0.4026 0.1054 0.5930; C 0.1668 0.1537 0.6335; C 0.0673 0.7598 0.6020; C 0.9246 0.8755 0.5748; C 0.4514 0.2247 0.9057; C 0.5672 0.1169 0.9704; B 0.1672 0.8567 0.5081; B 0.1561 0.8902 0.6497; B 0.5487 0.1108 0.8321; B 0.3123 0.0977 0.9159; H 0.2919 0.8282 0.5145; H 0.1724 0.9278 0.4950; H 0.0971 0.8224 0.4593; H 0.8394 0.0163 0.9112; H 0.9358 0.0810 0.8489; H 0.0165 0.0593 0.9369; H 0.7195 0.8906 0.8411; H 0.6966 0.9412 0.7548; H 0.7449 0.8379 0.7556; H 0.5377 0.8804 0.6361; H 0.6462 0.9404 0.5740; H 0.4455 0.9356 0.5660; H 0.8118 0.0806 0.7262; H 0.9078 0.9877 0.7174; H 0.9051 0.0552 0.6411; H 0.9347 0.8925 0.9343; H 0.1202 0.9261 0.9539; H 0.5325 0.8007 0.8766; H 0.5475 0.7457 0.7920; H 0.6331 0.0724 0.5799; H 0.5862 0.1140 0.6679; H 0.1394 0.1906 0.7462; H 0.9708 0.1918 0.6928; H 0.1015 0.7850 0.9081; H 0.0370 0.8236 0.8208; H 0.2848 0.7735 0.7613; H 0.2995 0.7310 0.8521; H 0.4230 0.1610 0.5625; H 0.3498 0.0627 0.5549; H 0.1102 0.1165 0.5920; H 0.1847 0.2129 0.6090; H 0.0022 0.7516 0.6529; H 0.1794 0.7358 0.6104; H 0.0117 0.7280 0.5567; H 0.8662 0.8412 0.5321; H 0.9293 0.9378 0.5581; H 0.8635 0.8703 0.6273; H 0.3964 0.2442 0.9569; H 0.3802 0.2403 0.8585; H 0.5597 0.2544 0.9004; H 0.6750 0.1476 0.9663; H 0.5857 0.0529 0.9705; H 0.5124 0.1336 0.0223; H 0.2794 0.8621 0.6617; H 0.0790 0.8837 0.7060; H 0.6695 0.1438 0.8253; H 0.2553 0.1206 0.9737; H 0.1672 0.9605 0.6334; H 0.5662 0.0388 0.8346; H 0.4661 0.1297 0.7811; H 0.3288 0.0256 0.9175; H 0.2349 0.1179 0.8630"}, "gas": {"Ba(diglyme)2(C2H12B2N)2": {"search": "The learned potential OrbMol-v2 relaxed 56 shaken starts, with any groups turned, and no other isomer tried. DFT relaxed the shape that it has in the crystal's start, and the potential's lowest. The second ended lower, by 11.0 kJ/mol.", "ligand_atoms_at_bonding_distance": "Ba has 4 B and 8 H and 6 O", "dipole_D": 1.28, "structure_Å": "Ba -0.077 0.061 -0.004; O -2.651 -1.493 0.052; O 0.139 2.261 2.033; O 2.566 1.561 -0.019; O -0.223 -2.228 -1.822; O -2.099 0.484 2.031; O 1.962 -0.381 -2.106; N 1.816 -2.586 2.339; N -1.711 2.575 -2.512; C -3.327 -1.886 -1.151; C 0.712 3.534 1.688; C 3.525 1.513 1.046; C -0.248 -3.590 -1.377; C -3.593 -1.099 1.049; C -1.020 2.450 2.848; C 3.168 1.517 -1.319; C 0.522 -2.032 -3.033; C -2.876 -0.693 2.309; C -1.617 1.120 3.222; C 3.286 0.102 -1.844; C 1.961 -1.661 -2.751; C 1.790 -4.066 2.289; C 2.657 -2.169 3.485; C -1.128 2.846 -3.847; C -2.935 3.395 -2.355; B 0.339 -2.024 2.534; B 2.428 -2.005 0.986; B -0.664 2.969 -1.377; B -2.095 1.032 -2.393; H -0.330 -2.349 1.555; H 0.426 -0.799 2.617; H -0.153 -2.482 3.561; H -2.556 -2.074 -1.906; H -3.985 -1.077 -1.508; H -3.920 -2.801 -0.967; H -0.048 4.185 1.226; H 1.504 3.344 0.956; H 1.124 4.018 2.593; H 2.956 1.493 1.985; H 4.165 2.414 1.015; H 4.147 0.605 0.993; H 0.771 -3.977 -1.210; H -0.773 -4.220 -2.118; H -0.791 -3.599 -0.423; H -4.274 -1.944 1.279; H -4.200 -0.253 0.667; H -1.762 3.057 2.291; H -0.745 2.995 3.773; H 4.165 1.994 -1.293; H 2.510 2.102 -1.982; H 0.025 -1.207 -3.568; H 0.480 -2.944 -3.657; H -3.632 -0.457 3.083; H -2.221 -1.501 2.681; H -0.873 0.472 3.721; H -2.464 1.295 3.915; H 3.870 0.109 -2.787; H 3.791 -0.564 -1.118; H 2.455 -2.408 -2.100; H 2.519 -1.595 -3.707; H 2.808 -4.454 2.127; H 1.148 -4.380 1.455; H 1.380 -4.468 3.229; H 2.225 -2.545 4.426; H 2.688 -1.072 3.518; H 3.681 -2.557 3.360; H -0.861 3.911 -3.930; H -1.851 2.577 -4.633; H -0.223 2.236 -3.965; H -2.682 4.465 -2.430; H -3.366 3.195 -1.365; H -3.669 3.125 -3.131; H 2.367 -0.787 1.063; H 1.746 -2.410 0.057; H -0.393 4.162 -1.455; H -2.913 0.737 -3.257; H 3.598 -2.365 0.864; H -1.180 2.704 -0.293; H 0.352 2.297 -1.557; H -2.556 0.854 -1.268; H -1.063 0.379 -2.556"}}}, "run_times": ["r²SCAN single point on a molecule, to choose its spin, in VASP (81 atoms): 213 s on 32 vCPUs (AMD EPYC).", "rev-vdW-DF2 relaxation of a crystal and its cell in VASP (324 atoms): 1,859 s on 32 vCPUs (AMD EPYC).", "single points on a crystal, up to r²SCAN+rVV10, in VASP (324 atoms): 1,142 s on 32 vCPUs (AMD EPYC).", "single points on a crystal, up to PBE0, in VASP (324 atoms): 5,929 s on 32 vCPUs (AMD EPYC).", "rev-vdW-DF2 single point on a molecule in its crystal's shape, in VASP (81 atoms): 181 s on 32 vCPUs (Intel Xeon).", "a search of a molecule's shapes, with the learned potential OrbMol-v2 (81 atoms): 548 s on 8 vCPUs (AMD EPYC).", "rev-vdW-DF2 relaxation of a molecule in VASP, 2 runs (81 atoms): 722 to 1,004 s each on 32 vCPUs (AMD EPYC, Intel Xeon).", "single points on a molecule, up to r²SCAN+rVV10, in VASP (81 atoms): 645 s on 32 vCPUs (Intel Xeon).", "single points on a molecule, up to PBE0, in VASP (81 atoms): 357 s on 32 vCPUs (Intel Xeon)."]}